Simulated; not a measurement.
{"material": "AlN with Ca on 4.17% of the cation sites and Hf on 4.17% of the cation sites, stress-free", "wanted": "its permittivity, stiffness and piezoelectric constants", "series": ["AlN with 2 X on cation sites and 2 Hf on cation sites, in a cell of 48 formula units, stress-free: the element X changes", "AlN with 2 Ca on cation sites and 2 X on cation sites, in a cell of 48 formula units, stress-free: the element X changes", "Wurtzites with 2 Ca on cation sites and 2 Hf on cation sites, in a cell of 48 formula units, stress-free: the host changes", "AlN with n Ca on cation sites and n Hf on cation sites, in a cell of 48 formula units, stress-free: the number n changes"], "method": "Plane-wave PAW DFT in our DFT code, at 0 K, in a neutral periodic cell of 48 formula units, Al44Ca2Hf2N48, with a smooth cutoff centred at 570 eV (510 in HSE06). Structures were searched with the learned potential PET-MAD, and relaxed on the forces of r²SCAN+rVV10. The cations are in one fixed quasi-random arrangement. The cell's a and c are relaxed, and it keeps its hexagonal shape. Values in r²SCAN, PBEsol, LDA and HSE06 are each relaxed again in that functional, on its own lattice. Gaps are between the last filled and the first empty level on four k-points that include Γ, after a search for lower electronic states. Optical permittivities and Born charges are by perturbation theory, on k-points that our DFT code refines. The ions' harmonic response, the stiffness and the Berry phases are by finite differences on the k-point (¼, ¼, ¼), and in HSE06 on those four points.", "definitions": "Permittivities are relative and at fixed strain, stiffnesses are at fixed field, and piezoelectric constants are the proper ones. All are those of one domain, with no part from moving walls, hopping defects or a change of phase. Axis 3 is c, from a cation to the anion that it bonds along c, and the tensors are averaged about it. d33f = e33/C33 and e31f = e31 − e33·C13/C33 are a clamped film's, kt² = e33²/(e33² + ε₀·ε33·C33), and the sound speed is the longitudinal one at open circuit. The effective polar frequency is that at which one vibration with all the Born charges' strength would give the ions' part of the permittivity. The shifts are means along axis 3, for a field or a strain along it, and linearity is tested only there. Coordinations are Hoppe's effective ones.", "known_errors": ["Mean errors of r²SCAN+rVV10 against measurements at room temperature, with marks that were set beforehand: undoped wurtzites' stiffness, 5% on 15 values (mark 10%); undoped wurtzites' piezoelectric constants, 17% on 6 values (mark 20%); undoped wurtzites' static permittivity, 8% on 5 values (mark 15%); AlScN's stiffness, 5% on 14 values (mark 10%) and 8% on 6 changes with doping (mark 50%); AlScN's piezoelectric constants e, 10% on 11 values (mark 20%) and 22% on 2 changes with doping (mark 50%); AlScN's piezoelectric constants d, 13% on 7 values (mark 30%); d33 in wurtzite alloys other than AlScN, 57% on 4 values (mark 30%), which misses; their gain in d33, 37% on 6 changes with doping (mark 50%); AlN alloys' coupling, 36% on 7 values (mark 30%) and 65% on 2 changes with doping (mark 50%), which misses; AlN alloys' sound speed, 6% on 5 values (mark 7%) and 20% on 3 changes with doping (mark 50%); AlN alloys' static permittivity, 19% on 8 values (mark 20%); wurtzites' optical permittivity, 12% on 11 values (mark 10%) and 37% on 5 changes with doping (mark 50%), which misses.", "For AlN and its alloys alone, the sizes were off by these amounts: static permittivity −35 to +15% (9 values); constants e −13 to +24% (14 values); constants d −22 to +28% (9 values); coupling −4 to +94% (7 values); stiffness −16 to +14% (19 values); optical permittivity −6 to −3% (3 values).", "Most alloys' measured values are films' or resonators', and laboratories differ by up to about half, so that error may not all be the method's. Strained films, GaN's piezoelectric constants and hosts other than AlN, GaN and ZnO weren't checked against measurements.", "Against denser k-meshes, in three alloys, the semilocal permittivities, stiffnesses and e33 moved by 0.2% at most, and the shears' e by under 2%.", "In 8 polar cells VASP, along our DFT code's patterns of shifts, differed on average by 12.6% in the ions' part of ε33, 1.2% in e33 and 0.3% in C33.", "In 12 nitride alloys, the standard deviation between two or three quasi-random arrangements was 0 to 8% in e33, 1 to 12% in d33f and 0 to 5% in ε33."], "phases": {"wurtzite": {"static_permittivity_33": {"r²SCAN+rVV10": 10.11, "r²SCAN": 10.13, "PBEsol": 10.81, "LDA": 10.54, "HSE06": 10.11}, "static_permittivity_11": {"r²SCAN+rVV10": 8.19, "r²SCAN": 8.21, "PBEsol": 8.71, "LDA": 8.52, "HSE06": 8.13}, "optical_permittivity_33": {"r²SCAN+rVV10": 4.6, "r²SCAN": 4.58, "PBEsol": 5.02, "LDA": 4.92, "HSE06": 4.49}, "optical_permittivity_11": {"r²SCAN+rVV10": 4.39, "r²SCAN": 4.37, "PBEsol": 4.77, "LDA": 4.68, "HSE06": 4.29}, "e33_C_per_m2": {"r²SCAN+rVV10": 1.72, "r²SCAN": 1.67, "PBEsol": 1.8, "LDA": 1.87, "HSE06": 1.75}, "e31_C_per_m2": {"r²SCAN+rVV10": -0.63, "r²SCAN": -0.6, "PBEsol": -0.66, "LDA": -0.69, "HSE06": -0.63}, "e15_C_per_m2": {"r²SCAN+rVV10": -0.33, "r²SCAN": -0.31, "PBEsol": -0.35, "LDA": -0.36, "HSE06": -0.33}, "d33_pm_per_V": {"r²SCAN+rVV10": 7.3, "r²SCAN": 7.0, "PBEsol": 8.6, "LDA": 8.7, "HSE06": 7.6}, "d31_pm_per_V": {"r²SCAN+rVV10": -2.9, "r²SCAN": -2.8, "PBEsol": -3.4, "LDA": -3.5, "HSE06": -3.0}, "d15_pm_per_V": {"r²SCAN+rVV10": -2.9, "r²SCAN": -2.8, "PBEsol": -3.4, "LDA": -3.5, "HSE06": -2.9}, "d33f_pm_per_V": {"r²SCAN+rVV10": 5.26, "r²SCAN": 5.1, "PBEsol": 6.0, "LDA": 5.97, "HSE06": 5.39}, "e31f_C_per_m2": {"r²SCAN+rVV10": -1.24, "r²SCAN": -1.18, "PBEsol": -1.35, "LDA": -1.41, "HSE06": -1.26}, "thickness_coupling_kt2_percent": {"r²SCAN+rVV10": 9.2, "r²SCAN": 8.7, "PBEsol": 10.1, "LDA": 10.7, "HSE06": 9.5}, "C33_GPa": {"r²SCAN+rVV10": 327, "r²SCAN": 327, "PBEsol": 300, "LDA": 314, "HSE06": 324}, "C11_GPa": {"r²SCAN+rVV10": 366, "r²SCAN": 365, "PBEsol": 341, "LDA": 357, "HSE06": 366}, "C12_GPa": {"r²SCAN+rVV10": 141, "r²SCAN": 138, "PBEsol": 137, "LDA": 145, "HSE06": 141}, "C13_GPa": {"r²SCAN+rVV10": 116, "r²SCAN": 113, "PBEsol": 114, "LDA": 121, "HSE06": 117}, "C44_GPa": {"r²SCAN+rVV10": 111, "r²SCAN": 112, "PBEsol": 102, "LDA": 106, "HSE06": 112}, "sound_speed_along_c_km_per_s": {"r²SCAN+rVV10": 9.89, "r²SCAN": 9.88, "PBEsol": 9.56, "LDA": 9.68, "HSE06": 9.86}, "gap_eV": {"r²SCAN+rVV10": 4.05, "r²SCAN": 4.06, "PBEsol": 3.39, "LDA": 3.58, "HSE06": 4.84}, "lattice_constants_A": {"r²SCAN+rVV10": [3.154, 5.006], "r²SCAN": [3.157, 5.014], "PBEsol": [3.162, 5.012], "LDA": [3.137, 4.971], "HSE06": [3.156, 5.002]}, "what_explains_them_in_r²SCAN+rVV10": {"c_over_a": 1.587, "mean_u": 0.3841, "least_and_most_buckling_of_a_column_A": [0.39, 0.65], "volume_per_cation_site_A3": 21.56, "density_g_per_cm3": 3.686, "by_element": {"Al": {"coordination": 4.0, "bond_A": 1.896, "bader_charge_e": 2.5, "born_charge_11_33_e": [2.55, 2.71], "shift_against_N_pm_per_MV_per_cm": 0.23, "shift_against_N_pm_per_percent_of_strain": 0.92}, "Ca": {"coordination": 4.0, "bond_A": 2.23, "bader_charge_e": 1.42, "born_charge_11_33_e": [2.16, 2.22], "shift_against_N_pm_per_MV_per_cm": 0.22, "shift_against_N_pm_per_percent_of_strain": 2.49}, "Hf": {"coordination": 4.0, "bond_A": 2.036, "bader_charge_e": 2.34, "born_charge_11_33_e": [3.45, 4.0], "shift_against_N_pm_per_MV_per_cm": 0.35, "shift_against_N_pm_per_percent_of_strain": 2.46}, "N": {"coordination": 3.9, "bond_A": 1.903, "bader_charge_e": -2.45, "born_charge_11_33_e": [-2.57, -2.74]}}, "largest_shear_stress_that_the_held_shape_leaves_GPa": 0.6, "effective_polar_frequency_11_33_per_cm": [651, 576], "ions'_part_of_the_permittivity_33": {"linear": 5.51, "between fields of ±1 MV/cm": 5.5}, "with_the_ions_clamped": {"e33_C_per_m2": -0.45, "C33_GPa": 442}, "ions'_part_of_e33_C_per_m2": {"linear": 2.17, "between strains of ±0.5%": 2.17}}}}, "changes": {"from": "AlN, stress-free", "the wurtzite phase's static permittivity along c": {"r²SCAN+rVV10": 0.96, "r²SCAN": 0.96, "PBEsol": 1.02, "LDA": 1.01, "HSE06": 0.96, "methods_agree_on_the_sign": "yes"}, "the wurtzite phase's e33, in C/m²": {"r²SCAN+rVV10": 0.21, "r²SCAN": 0.21, "PBEsol": 0.21, "LDA": 0.23, "HSE06": 0.22, "methods_agree_on_the_sign": "yes"}, "the wurtzite phase's d33 with its plane clamped, in pm/V": {"r²SCAN+rVV10": 1.34, "r²SCAN": 1.29, "PBEsol": 1.52, "LDA": 1.54, "HSE06": 1.37, "methods_agree_on_the_sign": "yes"}, "the wurtzite phase's thickness coupling kt², in %": {"r²SCAN+rVV10": 2.4, "r²SCAN": 2.3, "PBEsol": 2.5, "LDA": 2.8, "HSE06": 2.4, "methods_agree_on_the_sign": "yes"}, "the wurtzite phase's C33, in GPa": {"r²SCAN+rVV10": -57, "r²SCAN": -57, "PBEsol": -54, "LDA": -57, "HSE06": -57, "methods_agree_on_the_sign": "yes"}}, "r²SCAN+rVV10_structure_of_the_wurtzite_phase": {"cell_A": [[9.461, 0.0, 0.0], [0.0, 10.924, 0.0], [0.0, 0.0, 10.012]], "fractional_positions": {"Al": "0.9991 0.0021 0.0004; 0.1656 0.2505 0.9980; 0.0008 0.1667 0.2500; 0.1580 0.4139 0.2464; 0.9975 0.9986 0.5002; 0.1616 0.2517 0.5000; 0.9997 0.1670 0.7492; 0.1618 0.4175 0.7518; 0.9987 0.5003 0.9989; 0.1644 0.7494 0.9999; 0.0042 0.6662 0.2520; 0.1614 0.9166 0.2477; 0.9917 0.4993 0.5041; 0.1587 0.7540 0.5018; 0.0000 0.6655 0.7500; 0.1631 0.9167 0.7572; 0.3322 0.0004 0.9980; 0.5013 0.2476 0.0060; 0.3305 0.1723 0.2470; 0.5044 0.4093 0.2431; 0.5043 0.2456 0.4961; 0.3331 0.1605 0.7544; 0.3318 0.5007 0.0100; 0.4967 0.7509 0.9939; 0.3275 0.6742 0.2482; 0.5015 0.9208 0.2469; 0.5051 0.7539 0.5057; 0.3272 0.6710 0.7502; 0.5001 0.9170 0.7562; 0.6687 0.0003 0.9994; 0.8334 0.2485 0.9989; 0.6698 0.1635 0.2502; 0.8382 0.4109 0.2517; 0.6719 0.9965 0.5000; 0.8333 0.2471 0.5004; 0.6663 0.1596 0.7474; 0.8364 0.4160 0.7511; 0.6692 0.4970 0.0017; 0.8384 0.7534 0.9956; 0.8378 0.9225 0.2519; 0.6783 0.4984 0.5049; 0.8373 0.7529 0.5052; 0.6723 0.6686 0.7518; 0.8360 0.9180 0.7506", "Ca": "0.3349 0.0049 0.4958; 0.4987 0.4119 0.7512", "Hf": "0.3296 0.4994 0.4828; 0.6674 0.6705 0.2462", "N": "0.9993 0.0040 0.1888; 0.1627 0.2516 0.1864; 0.9993 0.1647 0.4415; 0.1449 0.4138 0.4349; 0.0004 0.0016 0.6921; 0.1672 0.2507 0.6927; 0.9999 0.1673 0.9394; 0.1674 0.4184 0.9439; 0.9972 0.5016 0.1891; 0.1641 0.7492 0.1885; 0.9970 0.6628 0.4430; 0.1417 0.9066 0.4312; 0.9992 0.4991 0.6937; 0.1622 0.7534 0.6927; 0.9998 0.6656 0.9401; 0.1627 0.9152 0.9482; 0.3313 0.0022 0.1955; 0.5038 0.2439 0.1937; 0.3301 0.2003 0.4287; 0.5192 0.4140 0.4407; 0.3300 0.9940 0.7207; 0.4987 0.2203 0.6795; 0.3335 0.1693 0.9461; 0.4985 0.4171 0.9758; 0.3308 0.5015 0.2085; 0.4876 0.7550 0.1830; 0.3335 0.6828 0.4380; 0.5272 0.9043 0.4297; 0.3076 0.5131 0.6811; 0.5003 0.7488 0.6965; 0.3312 0.6651 0.9420; 0.5026 0.9167 0.9463; 0.6705 0.9992 0.1882; 0.8347 0.2480 0.1902; 0.6709 0.1620 0.4392; 0.8350 0.4123 0.4404; 0.6691 0.9937 0.6919; 0.8320 0.2490 0.6914; 0.6666 0.1664 0.9399; 0.8339 0.4150 0.9420; 0.6730 0.4920 0.1927; 0.8467 0.7576 0.1875; 0.6705 0.6651 0.4495; 0.8351 0.9156 0.4416; 0.6907 0.5114 0.6882; 0.8369 0.7533 0.6947; 0.6685 0.6668 0.9488; 0.8346 0.9181 0.9405"}}, "run_times": ["one phase's search with PET-MAD, and its r²SCAN+rVV10 relaxations in our DFT code, 2 runs (96 atoms): 132 to 212 s each on 8 vCPUs (AMD EPYC).", "r²SCAN+rVV10 relaxations and responses to fields and strains, for 1 phase, in our DFT code (96 atoms): 766 s on 16 vCPUs (AMD EPYC).", "the phases relaxed again in r²SCAN, in our DFT code, with steps from PET-MAD (96 atoms): 61 s on 8 vCPUs (AMD EPYC).", "r²SCAN relaxations and responses to fields and strains, for 1 phase, in our DFT code (96 atoms): 561 s on 16 vCPUs (AMD EPYC).", "the phases relaxed again in PBEsol, in our DFT code, with steps from PET-MAD (96 atoms): 39 s on 8 vCPUs (AMD EPYC).", "PBEsol relaxations and responses to fields and strains, for 1 phase, in our DFT code (96 atoms): 443 s on 16 vCPUs (AMD EPYC).", "the phases relaxed again in LDA, in our DFT code, with steps from PET-MAD (96 atoms): 41 s on 8 vCPUs (AMD EPYC).", "LDA relaxations and responses to fields and strains, for 1 phase, in our DFT code (96 atoms): 269 s on 16 vCPUs (AMD EPYC).", "HSE06 relaxations and responses to fields and strains, for 1 phase, in our DFT code (96 atoms): 126 s on one H200."]}